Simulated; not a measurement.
{"formula": "K2PbCl4F2", "space_group": "C2/m", "property": "band gap", "method": {"name": "HSE06, without phonons or spin–orbit coupling, but for the values that name the coupling", "program": "dft", "known_error": "In our tests on 150 semiconductors to which it gave 1 to 4 eV, HSE06 missed the measured gap by 0.3 eV on average, and was up to about 1 eV too narrow in ionic ones."}, "notes": ["The change that spin–orbit coupling makes to the gap is from HSE06 made self-consistent with it.", "If this is a halide perovskite, its gap with the coupling is far too narrow: in our tests by 0.5 eV with germanium, and in static cubic cells by 1.1 to 2.1 with tin and 1.5 with lead."], "caution": "The crystal's structure or ground state is in some doubt; see the notes after the results.", "values": {"band_gap_eV": 3.0, "gap_type": "direct", "valence_top_at": "Γ", "conduction_bottom_at": "Γ", "least_direct_gap_eV": 3.0, "band_gap_with_spin_orbit_eV": 3.02, "least_direct_gap_with_spin_orbit_eV": 3.02}, "structure": {"cell": {"a": 11.234, "b": 6.991, "c": 6.972, "beta": 127.19}, "sites": [["K", "4i", 0.2526, 0, 0.7029], ["Pb", "2a", 0, 0, 0], ["Cl", "8j", 0.0399, 0.2539, 0.7888], ["F", "4i", 0.2258, 0, 0.3011]], "relaxed_in": "r²SCAN+rVV10", "starting_structure": "a calculated one from the Alexandria database"}, "ground_state": {"method": "r²SCAN+rVV10", "program": "dft", "energy_above_hull_meV_per_atom": 25, "band_gap_eV": 2.16, "band_gap_with_spin_orbit_eV": 2.18, "magnetic_order": "none"}, "notes_on_the_results": {"notes": ["The remaining notes are on the crystal's structure and ground state.", "The crystal's relaxation moved far from the starting structure."]}, "run_times": {"this_property": ["HSE06 single point with band energies (9 atoms, 48 k-points, bands at 2 k-points): 11 s on 16 vCPUs (Intel Xeon).", "HSE06 single point (9 atoms, 16 k-points): 8 s on 16 vCPUs (Intel Xeon).", "HSE06+SOC single point (9 atoms, 16 k-points): 37 s on 16 vCPUs (Intel Xeon).", "Together these used 15 vCPU-minutes."]}}